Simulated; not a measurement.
{"formula": "InN", "space_group": "P6_3mc", "property": "a first look at the phonon spectrum and its stability", "method": {"name": "harmonic phonons in a learned potential, starting from the crystal as relaxed in r²SCAN", "program": "the learned potential PET-OMAD", "settings": {"potential": "PET-OMAD"}, "run_in": "PET-OMAD", "by_quantity": ["standard entropy: PET-OMAD, harmonic, on a structure that the potential relaxed and DFT didn't, at 298 K", "heat capacity: PET-OMAD, harmonic, at constant volume, on a structure that the potential relaxed and DFT didn't, at 298 K", "highest phonon at Γ without LO–TO splitting: PET-OMAD, harmonic, on a structure that the potential relaxed and DFT didn't"], "in_general": "The potential, and not DFT, relaxes the crystal. Force constants come from moving each atom in a supercell. A potential has no electric fields or spins, so the LO–TO splitting is missing. In PET-MAD, 14 of 217 non-magnetic crystals known at room temperature have imaginary modes, and nine in ten of the stable ones' entropies lie within 8% of measured ones (CRC Handbook; Robie and Hemingway, 1995). The potential gives the forces, and no DFT is run. Our own scripts relax the crystal, and find the force constants and frequencies at the calculated wavevectors. phonopy interpolates, and the scripts sum over its modes."}, "notes": ["Dispersion: every mode's frequency in cm⁻¹ along three lines from Γ, in the reciprocal axes of the conventional cell, up to the wave that doubles the primitive cell. A point with * is interpolated."], "values": {"has_no_imaginary_phonon_by_a_learned_potential": true, "lowest_optical_phonon_at_Γ_(negative_if_imaginary)_by_a_learned_potential_in_cm⁻¹": 78, "highest_phonon_at_Γ_without_the_LO_shift_by_a_learned_potential_in_cm⁻¹": 553, "lowest_phonon_among_the_waves_that_double_the_cell_(negative_if_imaginary)_by_a_learned_potential_in_cm⁻¹": 60, "most_imaginary_phonon_(negative_or_0_if_there_is_none)_by_a_learned_potential_in_cm⁻¹": 0, "top_of_the_phonon_spectrum_by_a_learned_potential_in_cm⁻¹": 586, "mean_phonon_frequency_by_a_learned_potential_in_cm⁻¹": 322, "ratio_of_the_lowest_phonon_gap's_upper_edge_to_its_lower_(1_if_there_is_no_gap)_by_a_learned_potential": 1.97, "zero-point_energy_by_a_learned_potential_in_meV_per_atom": 59.9, "vibrational_entropy_at_298_K_by_a_learned_potential_in_J/(K·mol_of_atoms)": 23.4, "harmonic_heat_capacity_at_298_K_by_a_learned_potential_in_J/(K·mol_of_atoms)": 19.7}, "structure": {"cell": {"a": 3.548, "c": 5.722}, "sites": [["In", "2b", "1/3", "2/3", 0], ["N", "2b", "1/3", "2/3", 0.3794]], "relaxed_in": "r²SCAN", "starting_structure": "a measured one from the Crystallography Open Database"}, "notes_on_the_results": {"notes": ["Harmonic phonons in the learned potential PET-OMAD, which learned PBEsol, from moving each atom in a supercell at least 14 Å across. The potential itself relaxed the crystal, to 15.53 Å³ per atom, and every value here is for that structure, which DFT didn't relax.", "Stability: no mode is imaginary at the wavevectors that were calculated, and the interpolation finds none between them, though it can miss a weak instability to a uniform strain.", "At Γ the optical modes are at 78 (×2), 215, 436, 460 (×2), 475 (×2) and 553 cm⁻¹. The whole spectrum's top is 586 cm⁻¹.", "On the zone's boundary, where a wave doubles the cell, the lowest mode at each point is 60 cm⁻¹ at A, 75 cm⁻¹ at M and 94 cm⁻¹ at L. The softest has 91% of its kinetic energy on In, and moves the atoms mostly perpendicular to c.", "Branches, with each element's share of their kinetic energy: 6 from 0 to 222 cm⁻¹ (95% In); 6 from 436 to 586 cm⁻¹ (95% N). The gap between them is 214 cm⁻¹ wide, and the frequency of its upper edge is 1.97 times that of its lower edge.", "The mean frequency is 322 cm⁻¹. By element it is 151 for In and 493 for N. At 298 K the root-mean-square displacement along one axis, averaged over all directions, is 0.078 Å for In and 0.081 Å for N.", "The zero-point energy is 59.9 meV per atom, and the vibrational free energy, with it, is 24 meV per atom at 298 K, −75 at 600 K and −263 at 1000 K. At 298 K the entropy is 23.4 and the heat capacity at constant volume 19.7 J/(K·mol of atoms), which is 79% of 3R. These leave out anharmonicity, thermal expansion and any part of the electrons or spins.", "Along (ζ, 0, 0), ζ = 0: 0 (×3), 78 (×2), 215, 436, 460 (×2), 475 (×2), 553; ζ = 1/8*: 32, 33, 72, 83, 105, 209, 441, 465, 481, 492, 510, 551; ζ = 1/4: 58, 66, 99, 135, 141, 199, 453, 472, 495, 521, 545, 575; ζ = 3/8*: 71, 94, 110, 149, 180, 203, 471, 479, 506, 523, 546, 582; ζ = 1/2: 75, 108, 111, 143, 197, 210, 481, 483, 509, 518, 549, 564.", "Along (ζ, ζ, 0), ζ = 0: as above; ζ = 1/6*: 75, 80, 114, 144, 145, 197, 459, 489, 502, 522, 544, 576; ζ = 1/4: 105, 111, 139, 142, 179, 197, 480, 509, 517, 524, 540, 563; ζ = 1/3*: 126 (×2), 126, 147, 188 (×2), 500 (×2), 527, 530 (×2), 555; ζ = 1/2: 75, 108, 111, 143, 197, 210, 481, 483, 509, 518, 549, 564.", "Along (0, 0, ζ), ζ = 0: as above; ζ = 1/8*: 18 (×2), 42, 77 (×2), 211, 460 (×2), 473, 474 (×2), 555; ζ = 1/4: 35 (×2), 74 (×2), 80, 199, 462 (×2), 473 (×2), 536, 555; ζ = 3/8*: 49 (×2), 69 (×2), 116, 179, 465 (×2), 470 (×2), 554, 566; ζ = 1/2: 60 (×4), 151 (×2), 467 (×4), 562 (×2)."]}, "run_times": {"this_calculation": ["The learned potential PET-OMAD, relaxation, and finite-displacement phonons in a supercell (256 atoms, 24 displacements): 23 s on 4 vCPUs (AMD EPYC).", "phonopy, phonon spectrum and thermal properties from given force constants (4 atoms): 2 s on 4 vCPUs (AMD EPYC).", "phonopy, phonon dispersion from given force constants (4 atoms): 1 s on 4 vCPUs (AMD EPYC).", "Together these used 1.7 vCPU-minutes."]}}